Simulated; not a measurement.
{"formula": "Ce2Re3Si5", "space_group": "P4/mnc", "property": "altermagnetism and spin splitting", "method": {"name": "r²SCAN", "program": "dft", "known_error": "Its classing of a given order agreed with a second analysis for all 137 antiferromagnets in our tests, and r²SCAN overstated the largest splitting by 40% in the one metal that we set against photoemission (Yang et al., arXiv:2405.12575)."}, "notes": ["The remaining notes are on the crystal's structure and ground state.", "r²SCAN leaves the 4f electron of trivalent Ce at the Fermi level, which can make an insulator a metal. A partly filled 4f shell has several states in r²SCAN, and a calculation can end in one that is up to 0.1 eV per atom above the lowest."], "caution": "Some of these results are doubtful; see the notes after them.", "structure": {"cell": {"a": 10.997, "c": 5.611}, "sites": [["Ce", "8h", 0.0752, 0.2371, 0], ["Re", "4d", 0, 0.5, 0.25], ["Re", "8h", 0.3554, 0.6246, 0], ["Si", "4e", 0, 0, 0.2553], ["Si", "8g", 0.1726, 0.6726, 0.25], ["Si", "8h", 0.1841, 0.4768, 0]], "relaxed_in": "r²SCAN", "starting_structure": "a calculated one from the Materials Project"}, "values": {"is_altermagnet": true, "largest_spin_moment_within_a_sphere_μB": 0.47, "wave_type": "g", "mean_splitting_in_the_top_1_eV_of_filled_states_eV": 0.008, "mean_splitting_in_the_bottom_1_eV_of_empty_states_eV": 0.004, "largest_splitting_in_those_filled_states_eV": 0.066, "largest_spin_polarisation_of_a_current_percent": 0, "is_clearly_below_other_sorts_of_order": false, "best_other_order_less_best_altermagnet_meV_per_magnetic_atom": 0.7}, "ground_state": {"method": "r²SCAN", "program": "dft", "energy_above_hull_meV_per_atom": 0, "magnetic_order": "antiferromagnetic"}, "notes_on_the_results": {"notes": ["In the calculated order, spins are parallel out to 3.87 Å, and opposed in all of the Ce–Ce pairs at 4.05 Å and in none at 5.47 Å. The real crystal's pattern can be another.", "It is an altermagnet, of g-wave type. No translation or inversion takes one spin's atoms to the other's, but a twofold rotation does. So the two spins' bands are split, with a sign that changes across four surfaces through Γ. Of the orders that were searched, the best that isn't an altermagnet lies within 4 meV per Ce of it, which is too close to rank. That compares the best order of each sort on the structure and k-points of the search's rougher runs, and so leaves out what each gains by relaxing. An order that alternates from cell to cell is no altermagnet. For each of the 5 distinct ways to double the cell, the one that is most like this order was also run, with no atom moved from this order's own relaxed structure. The lowest of those, which alternates across the (111) planes, lies within 4 meV per Ce of it, which is too close to rank. The energy that is given for the best other order counts the lowest of the doubled cells too.", "The splittings leave out spin–orbit coupling, and are between each band and the same band of the other spin at its k-point. A mean splitting is over a mesh of 251 k-points that is skewed to keep off the planes where symmetry allows no splitting. The largest splitting found in the top 1 eV of the filled states is 0.066 eV, between −0.92 and −0.85 eV from the Fermi level, at a point near k = (0.3, 0.2, 0.5). Bands are paired in order of energy, which understates a splitting where they cross. By its symmetry, a current is unpolarised in every direction. Here k is in the reciprocal axes of the conventional cell.", "The remaining notes are on the crystal's structure and ground state.", "DFT often gives a metal weak moments that the real one lacks, so this one's may not be real.", "Spin–orbit coupling takes the ground state's largest spin moment from 0.46 to 0.28 μB."]}, "run_times": {"this_property": ["r²SCAN single point with band energies (40 atoms, 160 k-points, bands at 125 k-points, spin-polarised): 2.3 min on 16 vCPUs (AMD EPYC).", "r²SCAN single point, 6 runs (spin-polarised): from 30 s (40 atoms, 64 k-points) to 5.1 min (80 atoms, 32 k-points) on 16 vCPUs (AMD EPYC), summing to 17 min.", "Together these used 5.2 vCPU-hours."]}}